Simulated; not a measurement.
{"formula": "LaBi2F11", "space_group": "Ibam", "property": "plasma frequency and Fermi velocity", "method": {"name": "r²SCAN", "program": "The DFT code and BoltzTraP2 26.3.1", "known_error": "In our tests on 28 metals, its plasma frequencies missed the measured ones by 13% in the median and were mostly too high, most of all in the magnets Fe and FeSn, at 1.7 and 2.6 times the measured."}, "notes": ["BoltzTraP2 interpolated the bands from 531 irreducible k-points. The sums over the Fermi surface are at 300 K, without spin–orbit coupling. The plasma frequency is Drude's, unscreened. All electrons are taken to have one mean free path λ, which isn't calculated. Correlations that make electrons heavier are left out."], "caution": "Some of these results are doubtful; see the notes after them.", "values": {"plasma_frequency_eV": 0.77, "rms_fermi_velocity_1e5_m_per_s": 2.26, "resistivity_times_mean_free_path_1e-16_ohm_m2": 199, "lowest_plasma_frequency_eV": 0.33, "highest_plasma_frequency_eV": 1.2, "resistivity_times_mean_free_path_along_best_axis_1e-16_ohm_m2": 89.9, "resistivity_times_mean_free_path_along_worst_axis_1e-16_ohm_m2": 903}, "structure": {"cell": {"a": 8.195, "b": 10.43, "c": 11.291}, "sites": [["La", "4a", 0, 0, 0.25], ["Bi", "8j", 0.1394, 0.3198, 0], ["F", "4d", 0.5, 0, 0], ["F", "8j", 0.1353, 0.7193, 0], ["F", "16k", 0.0999, 0.1839, 0.139], ["F", "16k", 0.2273, 0.0729, 0.369]], "relaxed_in": "r²SCAN", "starting_structure": "a calculated one from the Alexandria database"}, "ground_state": {"method": "r²SCAN", "program": "dft", "energy_above_hull_meV_per_atom": 51, "magnetic_order": "none"}, "notes_on_the_results": {"notes": ["The plasma frequency is 1.20 eV along b, 0.51 along a and 0.33 along c, with a root mean square of 0.77. On their own k-mesh, these sums have 0.077 states per eV and atom at the Fermi level.", "The resistivity times λ is 89.9 × 10⁻¹⁶ Ω m² along b, 352 along a and 903 along c, with a harmonic mean of 199.", "In this method it has few carriers, whose number rests on a slight overlap of the bands, so these figures are only rough.", "The remaining notes are on the crystal's structure and ground state.", "The ground state's bands, in r²SCAN, touch or overlap only slightly, and that functional can close a real gap."]}, "run_times": {"this_property": ["r²SCAN single point with band energies, 7 runs (28 atoms, 96 k-points): from 15 s (bands at 33 k-points) to 75 s (bands at 531 k-points) on 16 vCPUs (AMD EPYC), summing to 5.2 min.", "BoltzTraP2, band interpolation and Boltzmann transport, 4 runs (28 atoms, 4 bands): from 2 s (195 irreducible k-points) to 4 s (531 irreducible k-points) on 4 vCPUs (Intel Xeon), summing to 14 s.", "Together these used 84 vCPU-minutes."]}}